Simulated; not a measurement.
{"material": "amorphous Ti₀.₆B₀.₄O₁.₈ on GaN", "family": "amorphous insulators on GaN and silicon carbide", "design": {"channel": "GaN", "host": "Ti", "guest": "B", "share": 0.4, "nitrogen": 0}, "what": "one periodic stack of amorphous Ti₀.₆B₀.₄O₁.₈ and GaN(0001), with two interfaces", "formula": "Ga120Ti24B16H18N120O81", "method": "Quenched from the melt with the learned potential PET-MAD, and partly relaxed in r²SCAN with the channel's inner planes held. The barriers use this stack's line-up, HSE06 edges for the channel, and dielectric-dependent PBE0 edges for the vibrating glass. The channel is two mirrored halves, whose backs are capped with hydrogen and face each other across a gap.", "check_against_measurements": {"summary": "Barriers for holes were compared with 18 photoemission values from three groups, mostly of simple oxides on GaN. A change of insulator within one group's values was 0.63 eV off, against 1.03 eV for predicting no change, but among the metal oxides alone it was hardly better than predicting no change. Barriers for electrons failed the same check (1.6 eV off, no better than no change), and oxynitrides, the interface's own dipole and the other properties are unchecked.", "properties": {"barrier for holes": {"bar": "missed, with an error in a change of 0.63 eV, where 0.5 was allowed and predicting no change gives 1.03", "least_change_taken_as_resolved": "0.65 eV"}}, "failed": {"barrier for electrons": "an error in a change of 1.63 eV, against a bar of 0.50 and 1.60 for predicting no change"}}, "known_limit": "Against 12 measured cases on GaN and SiC, ten of this method's conduction edges were within about 0.8 eV, as often high as low. MgO's was about 3 eV too low, and that of an oxide of Al and Ti 1.5 eV too high. So a change in the barrier for electrons between insulators was no better than predicting none.", "caveats": ["By our own rule, a cell is partly crystallised if its cations' strongest Bragg peak is over half a perfect crystal's. Glassy ones have 0.15 to 0.4 of it, and some lie between.", "The hybrid's gaps of these glasses can miss those of real films by about 2 eV either way. Silica's is 9.9 eV against a measured 8.9 (Afanas'ev and Stesmans, 2000), and MgO's barriers on GaN are 2.3 eV for holes and 0.1 for electrons, against a measured 1.2 and 2.8 (Supardan and colleagues, 2019)."], "against_photoemission": "This very pair wasn't compared. In the check's TiO₂ on GaN, the insulator's conduction edge over the channel's valence edge is 0.53 eV above one group's measured value, and the barrier for holes is 0.34 eV above one group's measured value. This design may miss by another amount.", "quench_ps": 13.8, "partly_crystallised": false, "strongest_bragg_peak_of_the_cations": 0.215, "barriers_ev": {"electrons": 1.348, "holes": 1.136}, "r2scan_gap_at_one_k_point_ev": 2.1, "largest_force_left_ev_angstrom": 0.078, "structure_from_learned_potential": {"lattice_angstrom": [[9.567, 5.524, 0.0], [-9.567, 5.524, 0.0], [0.0, 0.0, 45.432]], "sites_fractional": [["Ga", 0.9936, 0.4965, 0.616], ["Ga", 0.1703, 0.8314, 0.6168], ["Ga", 0.9987, 0.9987, 0.6116], ["Ga", 0.1632, 0.338, 0.6177], ["Ga", 0.3333, 0.6665, 0.6149], ["Ga", 0.328, 0.1597, 0.6181], ["Ga", 0.4939, 0.4966, 0.6167], ["Ga", 0.6631, 0.8258, 0.6193], ["Ga", 0.5015, 0.0035, 0.6161], ["Ga", 0.6627, 0.3323, 0.6155], ["Ga", 0.8219, 0.6638, 0.6208], ["Ga", 0.8292, 0.1653, 0.6165], ["N", 0.162, 0.6628, 0.6029], ["N", 0.3309, 0.9964, 0.602], ["N", 0.1643, 0.1687, 0.6041], ["N", 0.3298, 0.4996, 0.6018], ["N", 0.5018, 0.8353, 0.604], ["N", 0.4919, 0.3273, 0.6037], ["N", 0.6607, 0.6616, 0.6026], ["N", 0.83, 0.9962, 0.604], ["N", 0.6652, 0.1664, 0.6015], ["N", 0.8305, 0.5044, 0.6034], ["N", 0.9994, 0.83, 0.6056], ["N", 0.9955, 0.3312, 0.6026], ["Ga", 0.166, 0.6658, 0.56], ["Ga", 0.3333, 0.9998, 0.5598], ["Ga", 0.1682, 0.1688, 0.5602], ["Ga", 0.3333, 0.4999, 0.5598], ["Ga", 0.501, 0.834, 0.5606], ["Ga", 0.499, 0.3328, 0.5605], ["Ga", 0.6661, 0.666, 0.5606], ["Ga", 0.8311, 0.9993, 0.5601], ["Ga", 0.6665, 0.1668, 0.5596], ["Ga", 0.833, 0.5013, 0.5606], ["Ga", 0.9995, 0.8307, 0.5605], ["Ga", 0.9998, 0.3332, 0.5601], ["N", 0.0, 0.5, 0.5463], ["N", 0.1667, 0.8333, 0.5463], ["N", 0.0, 0.0, 0.5463], ["N", 0.1667, 0.3333, 0.5463], ["N", 0.3333, 0.6667, 0.5463], ["N", 0.3333, 0.1667, 0.5463], ["N", 0.5, 0.5, 0.5463], ["N", 0.6667, 0.8333, 0.5463], ["N", 0.5, 0.0, 0.5463], ["N", 0.6667, 0.3333, 0.5463], ["N", 0.8333, 0.6667, 0.5463], ["N", 0.8333, 0.1667, 0.5463], ["Ga", 0.0, 0.5, 0.5032], ["Ga", 0.1667, 0.8333, 0.5032], ["Ga", 0.0, 0.0, 0.5032], ["Ga", 0.1667, 0.3333, 0.5032], ["Ga", 0.3333, 0.6667, 0.5032], ["Ga", 0.3333, 0.1667, 0.5032], ["Ga", 0.5, 0.5, 0.5032], ["Ga", 0.6667, 0.8333, 0.5032], ["Ga", 0.5, 0.0, 0.5032], ["Ga", 0.6667, 0.3333, 0.5032], ["Ga", 0.8333, 0.6667, 0.5032], ["Ga", 0.8333, 0.1667, 0.5032], ["N", 0.1667, 0.6667, 0.4892], ["N", 0.3333, 1.0, 0.4892], ["N", 0.1667, 0.1667, 0.4892], ["N", 0.3333, 0.5, 0.4892], ["N", 0.5, 0.8333, 0.4892], ["N", 0.5, 0.3333, 0.4892], ["N", 0.6667, 0.6667, 0.4892], ["N", 0.8333, 1.0, 0.4892], ["N", 0.6667, 0.1667, 0.4892], ["N", 0.8333, 0.5, 0.4892], ["N", 0.0, 0.8333, 0.4892], ["N", 1.0, 0.3333, 0.4892], ["Ga", 0.1667, 0.6667, 0.4461], ["Ga", 0.3333, 1.0, 0.4461], ["Ga", 0.1667, 0.1667, 0.4461], ["Ga", 0.3333, 0.5, 0.4461], ["Ga", 0.5, 0.8333, 0.4461], ["Ga", 0.5, 0.3333, 0.4461], ["Ga", 0.6667, 0.6667, 0.4461], ["Ga", 0.8333, 1.0, 0.4461], ["Ga", 0.6667, 0.1667, 0.4461], ["Ga", 0.8333, 0.5, 0.4461], ["Ga", 0.0, 0.8333, 0.4461], ["Ga", 1.0, 0.3333, 0.4461], ["N", 0.0, 0.5, 0.432], ["N", 0.1667, 0.8333, 0.432], ["N", 0.0, 0.0, 0.432], ["N", 0.1667, 0.3333, 0.432], ["N", 0.3333, 0.6667, 0.432], ["N", 0.3333, 0.1667, 0.432], ["N", 0.5, 0.5, 0.432], ["N", 0.6667, 0.8333, 0.432], ["N", 0.5, 0.0, 0.432], ["N", 0.6667, 0.3333, 0.432], ["N", 0.8333, 0.6667, 0.432], ["N", 0.8333, 0.1667, 0.432], ["Ga", 0.0, 0.5, 0.3889], ["Ga", 0.1667, 0.8333, 0.3889], ["Ga", 0.0, 0.0, 0.3889], ["Ga", 0.1667, 0.3333, 0.3889], ["Ga", 0.3333, 0.6667, 0.3889], ["Ga", 0.3333, 0.1667, 0.3889], ["Ga", 0.5, 0.5, 0.3889], ["Ga", 0.6667, 0.8333, 0.3889], ["Ga", 0.5, 0.0, 0.3889], ["Ga", 0.6667, 0.3333, 0.3889], ["Ga", 0.8333, 0.6667, 0.3889], ["Ga", 0.8333, 0.1667, 0.3889], ["N", 0.1667, 0.6667, 0.3748], ["N", 0.3333, 1.0, 0.3748], ["N", 0.1667, 0.1667, 0.3748], ["N", 0.3333, 0.5, 0.3748], ["N", 0.5, 0.8333, 0.3748], ["N", 0.5, 0.3333, 0.3748], ["N", 0.6667, 0.6667, 0.3748], ["N", 0.8333, 1.0, 0.3748], ["N", 0.6667, 0.1667, 0.3748], ["N", 0.8333, 0.5, 0.3748], ["N", 0.0, 0.8333, 0.3748], ["N", 1.0, 0.3333, 0.3748], ["H", 0.3333, 1.0, 0.3524], ["H", 0.1667, 0.1667, 0.3524], ["H", 0.3333, 0.5, 0.3524], ["H", 0.5, 0.8333, 0.3524], ["H", 0.6667, 0.6667, 0.3524], ["H", 0.6667, 0.1667, 0.3524], ["H", 0.8333, 0.5, 0.3524], ["H", 0.0, 0.8333, 0.3524], ["H", 1.0, 0.3333, 0.3524], ["Ga", 0.9985, 0.4984, 0.9993], ["Ga", 0.1703, 0.83, 0.9969], ["Ga", 0.9982, 0.0102, 0.9984], ["Ga", 0.1633, 0.3321, 0.0036], ["Ga", 0.3344, 0.6603, 0.0003], ["Ga", 0.3262, 0.1569, 0.9999], ["Ga", 0.495, 0.4915, 0.0021], ["Ga", 0.6715, 0.8321, 0.9985], ["Ga", 0.5003, 0.9957, 0.9987], ["Ga", 0.6625, 0.3338, 0.0007], ["Ga", 0.8334, 0.664, 0.9983], ["Ga", 0.8297, 0.1641, 0.0028], ["N", 0.167, 0.663, 0.0136], ["N", 0.3333, 0.9945, 0.0138], ["N", 0.1659, 0.166, 0.015], ["N", 0.3343, 0.498, 0.0158], ["N", 0.5037, 0.8296, 0.0134], ["N", 0.4927, 0.3237, 0.0147], ["N", 0.665, 0.6607, 0.0132], ["N", 0.8318, 0.9973, 0.0154], ["N", 0.6619, 0.1663, 0.0134], ["N", 0.8312, 0.499, 0.0142], ["N", 0.0023, 0.8377, 0.0102], ["N", 0.9958, 0.3331, 0.0153], ["Ga", 0.1668, 0.6664, 0.0565], ["Ga", 0.3333, 0.9987, 0.0565], ["Ga", 0.1667, 0.1659, 0.0575], ["Ga", 0.3341, 0.5007, 0.0581], ["Ga", 0.5011, 0.833, 0.0564], ["Ga", 0.4988, 0.3315, 0.0574], ["Ga", 0.6671, 0.6666, 0.0566], ["Ga", 0.8334, 0.999, 0.0575], ["Ga", 0.6652, 0.1663, 0.0569], ["Ga", 0.8334, 0.5002, 0.0569], ["Ga", 0.0009, 0.8344, 0.0554], ["Ga", 0.9993, 0.3341, 0.0577], ["N", 0.0, 0.5, 0.0713], ["N", 0.1667, 0.8333, 0.0713], ["N", 0.0, 0.0, 0.0713], ["N", 0.1667, 0.3333, 0.0713], ["N", 0.3333, 0.6667, 0.0713], ["N", 0.3333, 0.1667, 0.0713], ["N", 0.5, 0.5, 0.0713], ["N", 0.6667, 0.8333, 0.0713], ["N", 0.5, 0.0, 0.0713], ["N", 0.6667, 0.3333, 0.0713], ["N", 0.8333, 0.6667, 0.0713], ["N", 0.8333, 0.1667, 0.0713], ["Ga", 0.0, 0.5, 0.1143], ["Ga", 0.1667, 0.8333, 0.1143], ["Ga", 0.0, 0.0, 0.1143], ["Ga", 0.1667, 0.3333, 0.1143], ["Ga", 0.3333, 0.6667, 0.1143], ["Ga", 0.3333, 0.1667, 0.1143], ["Ga", 0.5, 0.5, 0.1143], ["Ga", 0.6667, 0.8333, 0.1143], ["Ga", 0.5, 0.0, 0.1143], ["Ga", 0.6667, 0.3333, 0.1143], ["Ga", 0.8333, 0.6667, 0.1143], ["Ga", 0.8333, 0.1667, 0.1143], ["N", 0.1667, 0.6667, 0.1284], ["N", 0.3333, 1.0, 0.1284], ["N", 0.1667, 0.1667, 0.1284], ["N", 0.3333, 0.5, 0.1284], ["N", 0.5, 0.8333, 0.1284], ["N", 0.5, 0.3333, 0.1284], ["N", 0.6667, 0.6667, 0.1284], ["N", 0.8333, 1.0, 0.1284], ["N", 0.6667, 0.1667, 0.1284], ["N", 0.8333, 0.5, 0.1284], ["N", 0.0, 0.8333, 0.1284], ["N", 1.0, 0.3333, 0.1284], ["Ga", 0.1667, 0.6667, 0.1715], ["Ga", 0.3333, 1.0, 0.1715], ["Ga", 0.1667, 0.1667, 0.1715], ["Ga", 0.3333, 0.5, 0.1715], ["Ga", 0.5, 0.8333, 0.1715], ["Ga", 0.5, 0.3333, 0.1715], ["Ga", 0.6667, 0.6667, 0.1715], ["Ga", 0.8333, 1.0, 0.1715], ["Ga", 0.6667, 0.1667, 0.1715], ["Ga", 0.8333, 0.5, 0.1715], ["Ga", 0.0, 0.8333, 0.1715], ["Ga", 1.0, 0.3333, 0.1715], ["N", 0.0, 0.5, 0.1856], ["N", 0.1667, 0.8333, 0.1856], ["N", 0.0, 0.0, 0.1856], ["N", 0.1667, 0.3333, 0.1856], ["N", 0.3333, 0.6667, 0.1856], ["N", 0.3333, 0.1667, 0.1856], ["N", 0.5, 0.5, 0.1856], ["N", 0.6667, 0.8333, 0.1856], ["N", 0.5, 0.0, 0.1856], ["N", 0.6667, 0.3333, 0.1856], ["N", 0.8333, 0.6667, 0.1856], ["N", 0.8333, 0.1667, 0.1856], ["Ga", 0.0, 0.5, 0.2287], ["Ga", 0.1667, 0.8333, 0.2287], ["Ga", 0.0, 0.0, 0.2287], ["Ga", 0.1667, 0.3333, 0.2287], ["Ga", 0.3333, 0.6667, 0.2287], ["Ga", 0.3333, 0.1667, 0.2287], ["Ga", 0.5, 0.5, 0.2287], ["Ga", 0.6667, 0.8333, 0.2287], ["Ga", 0.5, 0.0, 0.2287], ["Ga", 0.6667, 0.3333, 0.2287], ["Ga", 0.8333, 0.6667, 0.2287], ["Ga", 0.8333, 0.1667, 0.2287], ["N", 0.1667, 0.6667, 0.2428], ["N", 0.3333, 1.0, 0.2428], ["N", 0.1667, 0.1667, 0.2428], ["N", 0.3333, 0.5, 0.2428], ["N", 0.5, 0.8333, 0.2428], ["N", 0.5, 0.3333, 0.2428], ["N", 0.6667, 0.6667, 0.2428], ["N", 0.8333, 1.0, 0.2428], ["N", 0.6667, 0.1667, 0.2428], ["N", 0.8333, 0.5, 0.2428], ["N", 0.0, 0.8333, 0.2428], ["N", 1.0, 0.3333, 0.2428], ["H", 0.3333, 1.0, 0.2652], ["H", 0.1667, 0.1667, 0.2652], ["H", 0.3333, 0.5, 0.2652], ["H", 0.5, 0.8333, 0.2652], ["H", 0.6667, 0.6667, 0.2652], ["H", 0.6667, 0.1667, 0.2652], ["H", 0.8333, 0.5, 0.2652], ["H", 0.0, 0.8333, 0.2652], ["H", 1.0, 0.3333, 0.2652], ["O", 0.7988, 0.6856, 0.6596], ["O", 0.3739, 0.2584, 0.744], ["O", 0.101, 0.2039, 0.7655], ["O", 0.3901, 0.0982, 0.7134], ["O", 0.638, 0.0348, 0.8369], ["O", 0.1446, 0.9439, 0.8463], ["B", 0.7068, 0.7212, 0.673], ["O", 0.6396, 0.4931, 0.8537], ["O", 0.8099, 0.3669, 0.8473], ["O", 0.887, 0.5735, 0.898], ["B", 0.5801, 0.2589, 0.7874], ["O", 0.4245, 0.6371, 0.7079], ["Ti", 0.1263, 0.2954, 0.8876], ["O", 0.9081, 0.677, 0.8343], ["O", 0.1502, 0.4698, 0.7975], ["B", 0.3025, 0.134, 0.7291], ["B", 0.2276, 0.7001, 0.6684], ["O", 0.8149, 0.1719, 0.6562], ["B", 0.5863, 0.5765, 0.9081], ["Ti", 0.9863, 0.0886, 0.8337], ["Ti", 0.6507, 0.8564, 0.8359], ["O", 0.6143, 0.3923, 0.7942], ["O", 0.1571, 0.2432, 0.8196], ["O", 0.5118, 0.5012, 0.7344], ["O", 0.572, 0.7333, 0.7472], ["O", 0.9622, 0.4759, 0.6568], ["O", 0.1522, 0.9517, 0.7826], ["O", 0.2481, 0.6684, 0.7521], ["O", 0.6502, 0.9128, 0.794], ["Ti", 0.5218, 0.9865, 0.8031], ["O", 0.8272, 0.6477, 0.9569], ["O", 0.3545, 0.651, 0.9589], ["O", 0.4935, 0.0345, 0.6558], ["O", 0.9732, 0.5114, 0.9598], ["O", 0.0187, 0.0991, 0.9599], ["O", 0.2398, 0.6434, 0.8527], ["Ti", 0.5797, 0.5066, 0.8182], ["B", 0.9325, 0.1458, 0.9489], ["B", 0.5677, 0.4228, 0.9474], ["O", 0.4684, 0.939, 0.7621], ["O", 0.2796, 0.1083, 0.9606], ["O", 0.1952, 0.4739, 0.9065], ["B", 0.2697, 0.3576, 0.8315], ["O", 0.2259, 0.2658, 0.9184], ["Ti", 0.1112, 0.5953, 0.7803], ["O", 0.6318, 0.2299, 0.7616], ["O", 0.2995, 0.3595, 0.7081], ["O", 0.2662, 0.4021, 0.8597], ["Ti", 0.8237, 0.5357, 0.8599], ["Ti", 0.7169, 0.8056, 0.7737], ["O", 0.1623, 0.0474, 0.7288], ["B", 0.8654, 0.6316, 0.7599], ["Ti", 0.0564, 0.8382, 0.8137], ["Ti", 0.8211, 0.7858, 0.9346], ["O", 0.9802, 0.245, 0.8622], ["O", 0.9565, 0.4234, 0.7679], ["B", 0.2635, 0.733, 0.831], ["O", 0.9537, 0.9516, 0.8045], ["B", 0.0168, 0.509, 0.6848], ["O", 0.6479, 0.3726, 0.9601], ["O", 0.6047, 0.4655, 0.9189], ["B", 0.3961, 0.3775, 0.7293], ["Ti", 0.7969, 0.199, 0.8514], ["O", 0.6811, 0.2265, 0.7099], ["B", 0.5513, 0.6331, 0.7208], ["Ti", 0.1684, 0.0774, 0.9303], ["Ti", 0.297, 0.4588, 0.9378], ["Ti", 0.8408, 0.4853, 0.9347], ["Ti", 0.3543, 0.8108, 0.9425], ["O", 0.9427, 0.19, 0.9191], ["O", 0.4686, 0.446, 0.9609], ["O", 0.6633, 0.8025, 0.6584], ["O", 0.8174, 0.9505, 0.852], ["O", 0.7035, 0.6998, 0.9029], ["O", 0.1562, 0.7224, 0.8134], ["O", 0.4571, 0.4858, 0.656], ["O", 0.6657, 0.6805, 0.7015], ["O", 0.4957, 0.9602, 0.9591], ["O", 0.7422, 0.1346, 0.8888], ["B", 0.8028, 0.0608, 0.7426], ["O", 0.369, 0.7719, 0.9034], ["O", 0.9299, 0.4151, 0.7049], ["O", 0.6564, 0.7012, 0.8103], ["O", 0.2132, 0.8121, 0.6582], ["O", 0.8682, 0.198, 0.7502], ["O", 0.3936, 0.4272, 0.8165], ["O", 0.3932, 0.8346, 0.8218], ["O", 0.1434, 0.6212, 0.6913], ["O", 0.2047, 0.8089, 0.958], ["O", 0.4548, 0.5565, 0.907], ["O", 0.1727, 0.3769, 0.9649], ["Ti", 0.018, 0.2923, 0.7839], ["O", 0.2355, 0.0341, 0.8955], ["Ti", 0.8074, 0.3513, 0.7411], ["Ti", 0.4143, 0.7641, 0.7346], ["O", 0.6787, 0.0045, 0.7276], ["O", 0.5187, 0.7258, 0.8592], ["O", 0.8568, 0.9737, 0.7504], ["O", 0.1666, 0.3696, 0.6569], ["O", 0.4166, 0.8909, 0.7075], ["Ti", 0.0559, 0.0264, 0.7629], ["B", 0.1634, 0.0254, 0.871], ["B", 0.8288, 0.2137, 0.9108], ["O", 0.8045, 0.5119, 0.743], ["O", 0.9858, 0.6722, 0.775], ["O", 0.099, 0.1071, 0.8695], ["O", 0.2778, 0.0884, 0.6558], ["O", 0.8292, 0.1494, 0.9633], ["O", 0.8079, 0.7156, 0.7612], ["Ti", 0.3469, 0.9993, 0.6766], ["O", 0.7349, 0.8389, 0.9605], ["O", 0.8163, 0.3206, 0.9208], ["Ti", 0.5434, 0.0583, 0.7301], ["O", 0.3122, 0.6592, 0.6559], ["Ti", 0.7825, 0.2929, 0.6751], ["Ti", 0.3225, 0.4783, 0.6781], ["Ti", 0.3582, 0.6352, 0.8808], ["O", 0.5038, 0.1443, 0.8047], ["O", 0.9965, 0.9116, 0.9254], ["O", 0.8952, 0.1777, 0.8122], ["O", 0.6732, 0.3364, 0.6552]]}, "structure_after_r2scan": {"lattice_angstrom": [[9.567, 5.524, 0.0], [-9.567, 5.524, 0.0], [0.0, 0.0, 45.432]], "sites_fractional": [["Ga", 0.9966, 0.5, 0.6165], ["Ga", 0.1737, 0.8337, 0.6171], ["Ga", 0.0008, 0.0012, 0.6123], ["Ga", 0.1662, 0.3408, 0.6185], ["Ga", 0.3364, 0.6684, 0.6153], ["Ga", 0.3305, 0.1626, 0.6182], ["Ga", 0.4973, 0.4996, 0.6165], ["Ga", 0.6654, 0.8285, 0.6197], ["Ga", 0.5044, 0.0061, 0.6163], ["Ga", 0.6655, 0.335, 0.6162], ["Ga", 0.8247, 0.6672, 0.6211], ["Ga", 0.8321, 0.1683, 0.617], ["N", 0.1653, 0.6653, 0.603], ["N", 0.3335, 0.9992, 0.6022], ["N", 0.1665, 0.1709, 0.6044], ["N", 0.3322, 0.5016, 0.602], ["N", 0.5041, 0.8376, 0.604], ["N", 0.4949, 0.3299, 0.6038], ["N", 0.664, 0.6651, 0.6026], ["N", 0.8323, 0.9991, 0.6042], ["N", 0.6684, 0.1698, 0.6019], ["N", 0.8331, 0.5071, 0.6037], ["N", 0.0024, 0.8328, 0.6058], ["N", 0.9987, 0.3347, 0.603], ["Ga", 0.1663, 0.666, 0.5602], ["Ga", 0.3337, 0.0001, 0.56], ["Ga", 0.1683, 0.1691, 0.5604], ["Ga", 0.3334, 0.5001, 0.5599], ["Ga", 0.5013, 0.8343, 0.5608], ["Ga", 0.4994, 0.333, 0.5607], ["Ga", 0.6665, 0.6664, 0.5606], ["Ga", 0.8313, 0.9996, 0.5604], ["Ga", 0.6668, 0.1672, 0.5598], ["Ga", 0.8332, 0.5016, 0.5609], ["Ga", 0.9997, 0.831, 0.5608], ["Ga", 0.0002, 0.3337, 0.5605], ["N", 0.0, 0.5, 0.5463], ["N", 0.1667, 0.8333, 0.5463], ["N", 0.0, 0.0, 0.5463], ["N", 0.1667, 0.3333, 0.5463], ["N", 0.3333, 0.6667, 0.5463], ["N", 0.3333, 0.1667, 0.5463], ["N", 0.5, 0.5, 0.5463], ["N", 0.6667, 0.8333, 0.5463], ["N", 0.5, 0.0, 0.5463], ["N", 0.6667, 0.3333, 0.5463], ["N", 0.8333, 0.6667, 0.5463], ["N", 0.8333, 0.1667, 0.5463], ["Ga", 0.0, 0.5, 0.5032], ["Ga", 0.1667, 0.8333, 0.5032], ["Ga", 0.0, 0.0, 0.5032], ["Ga", 0.1667, 0.3333, 0.5032], ["Ga", 0.3333, 0.6667, 0.5032], ["Ga", 0.3333, 0.1667, 0.5032], ["Ga", 0.5, 0.5, 0.5032], ["Ga", 0.6667, 0.8333, 0.5032], ["Ga", 0.5, 0.0, 0.5032], ["Ga", 0.6667, 0.3333, 0.5032], ["Ga", 0.8333, 0.6667, 0.5032], ["Ga", 0.8333, 0.1667, 0.5032], ["N", 0.1667, 0.6667, 0.4892], ["N", 0.3333, 1.0, 0.4892], ["N", 0.1667, 0.1667, 0.4892], ["N", 0.3333, 0.5, 0.4892], ["N", 0.5, 0.8333, 0.4892], ["N", 0.5, 0.3333, 0.4892], ["N", 0.6667, 0.6667, 0.4892], ["N", 0.8333, 1.0, 0.4892], ["N", 0.6667, 0.1667, 0.4892], ["N", 0.8333, 0.5, 0.4892], ["N", 0.0, 0.8333, 0.4892], ["N", 1.0, 0.3333, 0.4892], ["Ga", 0.1667, 0.6667, 0.4461], ["Ga", 0.3333, 1.0, 0.4461], ["Ga", 0.1667, 0.1667, 0.4461], ["Ga", 0.3333, 0.5, 0.4461], ["Ga", 0.5, 0.8333, 0.4461], ["Ga", 0.5, 0.3333, 0.4461], ["Ga", 0.6667, 0.6667, 0.4461], ["Ga", 0.8333, 1.0, 0.4461], ["Ga", 0.6667, 0.1667, 0.4461], ["Ga", 0.8333, 0.5, 0.4461], ["Ga", 0.0, 0.8333, 0.4461], ["Ga", 1.0, 0.3333, 0.4461], ["N", 0.0, 0.5, 0.432], ["N", 0.1667, 0.8333, 0.432], ["N", 0.0, 0.0, 0.432], ["N", 0.1667, 0.3333, 0.432], ["N", 0.3333, 0.6667, 0.432], ["N", 0.3333, 0.1667, 0.432], ["N", 0.5, 0.5, 0.432], ["N", 0.6667, 0.8333, 0.432], ["N", 0.5, 0.0, 0.432], ["N", 0.6667, 0.3333, 0.432], ["N", 0.8333, 0.6667, 0.432], ["N", 0.8333, 0.1667, 0.432], ["Ga", 0.0, 0.5, 0.3889], ["Ga", 0.1667, 0.8333, 0.3889], ["Ga", 0.0, 0.0, 0.3889], ["Ga", 0.1667, 0.3333, 0.3889], ["Ga", 0.3333, 0.6667, 0.3889], ["Ga", 0.3333, 0.1667, 0.3889], ["Ga", 0.5, 0.5, 0.3889], ["Ga", 0.6667, 0.8333, 0.3889], ["Ga", 0.5, 0.0, 0.3889], ["Ga", 0.6667, 0.3333, 0.3889], ["Ga", 0.8333, 0.6667, 0.3889], ["Ga", 0.8333, 0.1667, 0.3889], ["N", 0.1667, 0.6667, 0.3748], ["N", 0.3333, 1.0, 0.3748], ["N", 0.1667, 0.1667, 0.3748], ["N", 0.3333, 0.5, 0.3748], ["N", 0.5, 0.8333, 0.3748], ["N", 0.5, 0.3333, 0.3748], ["N", 0.6667, 0.6667, 0.3748], ["N", 0.8333, 1.0, 0.3748], ["N", 0.6667, 0.1667, 0.3748], ["N", 0.8333, 0.5, 0.3748], ["N", 0.0, 0.8333, 0.3748], ["N", 1.0, 0.3333, 0.3748], ["H", 0.3333, 1.0, 0.3524], ["H", 0.1667, 0.1667, 0.3524], ["H", 0.3333, 0.5, 0.3524], ["H", 0.5, 0.8333, 0.3524], ["H", 0.6667, 0.6667, 0.3524], ["H", 0.6667, 0.1667, 0.3524], ["H", 0.8333, 0.5, 0.3524], ["H", 0.0, 0.8333, 0.3524], ["H", 1.0, 0.3333, 0.3524], ["Ga", 1.0, 0.4997, 0.9995], ["Ga", 0.1722, 0.8317, 0.9972], ["Ga", 0.0001, 0.013, 0.9983], ["Ga", 0.1656, 0.3348, 0.0035], ["Ga", 0.3366, 0.6632, 0.0007], ["Ga", 0.3283, 0.1591, 0.0007], ["Ga", 0.4971, 0.4937, 0.0026], ["Ga", 0.6739, 0.8341, 0.9991], ["Ga", 0.5015, 0.9972, 0.9993], ["Ga", 0.6639, 0.3357, 0.0012], ["Ga", 0.8352, 0.6658, 0.9988], ["Ga", 0.8315, 0.1659, 0.0027], ["N", 0.1684, 0.6644, 0.0138], ["N", 0.3347, 0.996, 0.0141], ["N", 0.1675, 0.1683, 0.0151], ["N", 0.3366, 0.5004, 0.016], ["N", 0.5058, 0.8318, 0.0138], ["N", 0.4944, 0.326, 0.0151], ["N", 0.667, 0.6625, 0.0135], ["N", 0.834, 0.9999, 0.0156], ["N", 0.6639, 0.1681, 0.0135], ["N", 0.833, 0.5006, 0.0145], ["N", 0.0042, 0.8399, 0.0103], ["N", 0.9977, 0.3346, 0.0154], ["Ga", 0.1668, 0.6665, 0.0566], ["Ga", 0.3334, 0.9988, 0.0567], ["Ga", 0.1666, 0.1663, 0.0575], ["Ga", 0.3341, 0.5009, 0.0582], ["Ga", 0.5013, 0.8333, 0.0567], ["Ga", 0.4989, 0.3318, 0.0577], ["Ga", 0.6673, 0.6668, 0.0567], ["Ga", 0.8337, 0.9994, 0.0576], ["Ga", 0.6655, 0.1666, 0.0569], ["Ga", 0.8337, 0.5005, 0.0571], ["Ga", 0.0014, 0.835, 0.0554], ["Ga", 0.9995, 0.3343, 0.0577], ["N", 0.0, 0.5, 0.0713], ["N", 0.1667, 0.8333, 0.0713], ["N", 0.0, 0.0, 0.0713], ["N", 0.1667, 0.3333, 0.0713], ["N", 0.3333, 0.6667, 0.0713], ["N", 0.3333, 0.1667, 0.0713], ["N", 0.5, 0.5, 0.0713], ["N", 0.6667, 0.8333, 0.0713], ["N", 0.5, 0.0, 0.0713], ["N", 0.6667, 0.3333, 0.0713], ["N", 0.8333, 0.6667, 0.0713], ["N", 0.8333, 0.1667, 0.0713], ["Ga", 0.0, 0.5, 0.1143], ["Ga", 0.1667, 0.8333, 0.1143], ["Ga", 0.0, 0.0, 0.1143], ["Ga", 0.1667, 0.3333, 0.1143], ["Ga", 0.3333, 0.6667, 0.1143], ["Ga", 0.3333, 0.1667, 0.1143], ["Ga", 0.5, 0.5, 0.1143], ["Ga", 0.6667, 0.8333, 0.1143], ["Ga", 0.5, 0.0, 0.1143], ["Ga", 0.6667, 0.3333, 0.1143], ["Ga", 0.8333, 0.6667, 0.1143], ["Ga", 0.8333, 0.1667, 0.1143], ["N", 0.1667, 0.6667, 0.1284], ["N", 0.3333, 1.0, 0.1284], ["N", 0.1667, 0.1667, 0.1284], ["N", 0.3333, 0.5, 0.1284], ["N", 0.5, 0.8333, 0.1284], ["N", 0.5, 0.3333, 0.1284], ["N", 0.6667, 0.6667, 0.1284], ["N", 0.8333, 1.0, 0.1284], ["N", 0.6667, 0.1667, 0.1284], ["N", 0.8333, 0.5, 0.1284], ["N", 0.0, 0.8333, 0.1284], ["N", 1.0, 0.3333, 0.1284], ["Ga", 0.1667, 0.6667, 0.1715], ["Ga", 0.3333, 1.0, 0.1715], ["Ga", 0.1667, 0.1667, 0.1715], ["Ga", 0.3333, 0.5, 0.1715], ["Ga", 0.5, 0.8333, 0.1715], ["Ga", 0.5, 0.3333, 0.1715], ["Ga", 0.6667, 0.6667, 0.1715], ["Ga", 0.8333, 1.0, 0.1715], ["Ga", 0.6667, 0.1667, 0.1715], ["Ga", 0.8333, 0.5, 0.1715], ["Ga", 0.0, 0.8333, 0.1715], ["Ga", 1.0, 0.3333, 0.1715], ["N", 0.0, 0.5, 0.1856], ["N", 0.1667, 0.8333, 0.1856], ["N", 0.0, 0.0, 0.1856], ["N", 0.1667, 0.3333, 0.1856], ["N", 0.3333, 0.6667, 0.1856], ["N", 0.3333, 0.1667, 0.1856], ["N", 0.5, 0.5, 0.1856], ["N", 0.6667, 0.8333, 0.1856], ["N", 0.5, 0.0, 0.1856], ["N", 0.6667, 0.3333, 0.1856], ["N", 0.8333, 0.6667, 0.1856], ["N", 0.8333, 0.1667, 0.1856], ["Ga", 0.0, 0.5, 0.2287], ["Ga", 0.1667, 0.8333, 0.2287], ["Ga", 0.0, 0.0, 0.2287], ["Ga", 0.1667, 0.3333, 0.2287], ["Ga", 0.3333, 0.6667, 0.2287], ["Ga", 0.3333, 0.1667, 0.2287], ["Ga", 0.5, 0.5, 0.2287], ["Ga", 0.6667, 0.8333, 0.2287], ["Ga", 0.5, 0.0, 0.2287], ["Ga", 0.6667, 0.3333, 0.2287], ["Ga", 0.8333, 0.6667, 0.2287], ["Ga", 0.8333, 0.1667, 0.2287], ["N", 0.1667, 0.6667, 0.2428], ["N", 0.3333, 1.0, 0.2428], ["N", 0.1667, 0.1667, 0.2428], ["N", 0.3333, 0.5, 0.2428], ["N", 0.5, 0.8333, 0.2428], ["N", 0.5, 0.3333, 0.2428], ["N", 0.6667, 0.6667, 0.2428], ["N", 0.8333, 1.0, 0.2428], ["N", 0.6667, 0.1667, 0.2428], ["N", 0.8333, 0.5, 0.2428], ["N", 0.0, 0.8333, 0.2428], ["N", 1.0, 0.3333, 0.2428], ["H", 0.3333, 1.0, 0.2652], ["H", 0.1667, 0.1667, 0.2652], ["H", 0.3333, 0.5, 0.2652], ["H", 0.5, 0.8333, 0.2652], ["H", 0.6667, 0.6667, 0.2652], ["H", 0.6667, 0.1667, 0.2652], ["H", 0.8333, 0.5, 0.2652], ["H", 0.0, 0.8333, 0.2652], ["H", 1.0, 0.3333, 0.2652], ["O", 0.8044, 0.6936, 0.6598], ["O", 0.3989, 0.2674, 0.7441], ["O", 0.1262, 0.2159, 0.7688], ["O", 0.405, 0.1011, 0.7135], ["O", 0.6557, 0.0467, 0.8361], ["O", 0.1545, 0.959, 0.8478], ["B", 0.7115, 0.7278, 0.6733], ["O", 0.6582, 0.5049, 0.8534], ["O", 0.8297, 0.376, 0.8478], ["O", 0.8958, 0.5765, 0.8988], ["B", 0.5988, 0.2657, 0.7877], ["O", 0.428, 0.6361, 0.7088], ["Ti", 0.1429, 0.3088, 0.8885], ["O", 0.9294, 0.6872, 0.836], ["O", 0.1657, 0.479, 0.7977], ["B", 0.3229, 0.1424, 0.7295], ["B", 0.2373, 0.7078, 0.6685], ["O", 0.8247, 0.1821, 0.6566], ["B", 0.5976, 0.5843, 0.909], ["Ti", 0.0112, 0.0971, 0.835], ["Ti", 0.6688, 0.8678, 0.8357], ["O", 0.6353, 0.3994, 0.7948], ["O", 0.1884, 0.2444, 0.8241], ["O", 0.5236, 0.5121, 0.7364], ["O", 0.5809, 0.7447, 0.7471], ["O", 0.9719, 0.4873, 0.6573], ["O", 0.174, 0.9628, 0.7842], ["O", 0.2519, 0.676, 0.7523], ["O", 0.6703, 0.9265, 0.7934], ["Ti", 0.5392, 0.9953, 0.8022], ["O", 0.8299, 0.6505, 0.9576], ["O", 0.3618, 0.6585, 0.9596], ["O", 0.5034, 0.0394, 0.656], ["O", 0.9747, 0.5134, 0.9601], ["O", 0.027, 0.1081, 0.9601], ["O", 0.2595, 0.6538, 0.8524], ["Ti", 0.6017, 0.5188, 0.8176], ["B", 0.9429, 0.1573, 0.949], ["B", 0.5719, 0.4272, 0.948], ["O", 0.4849, 0.9435, 0.7611], ["O", 0.2869, 0.1149, 0.9614], ["O", 0.2074, 0.4856, 0.9071], ["B", 0.2961, 0.3667, 0.8342], ["O", 0.2397, 0.2785, 0.9199], ["Ti", 0.1208, 0.6042, 0.7815], ["O", 0.6556, 0.2347, 0.7629], ["O", 0.3248, 0.3624, 0.7069], ["O", 0.2906, 0.4159, 0.8618], ["Ti", 0.8399, 0.5419, 0.8604], ["Ti", 0.7309, 0.8168, 0.7731], ["O", 0.1829, 0.0584, 0.7304], ["B", 0.877, 0.6394, 0.7604], ["Ti", 0.0714, 0.8502, 0.8151], ["Ti", 0.8318, 0.7931, 0.9357], ["O", 0.0011, 0.2586, 0.8621], ["O", 0.9615, 0.4304, 0.771], ["B", 0.2841, 0.7416, 0.8303], ["O", 0.9706, 0.957, 0.8055], ["B", 0.0286, 0.5187, 0.6853], ["O", 0.65, 0.3758, 0.961], ["O", 0.6123, 0.4711, 0.9196], ["B", 0.4175, 0.3848, 0.7294], ["Ti", 0.817, 0.207, 0.851], ["O", 0.6946, 0.2354, 0.7102], ["B", 0.5593, 0.6407, 0.7217], ["Ti", 0.1776, 0.0874, 0.9311], ["Ti", 0.3068, 0.4706, 0.9388], ["Ti", 0.8421, 0.487, 0.9351], ["Ti", 0.3598, 0.8166, 0.9426], ["O", 0.9572, 0.2077, 0.9197], ["O", 0.474, 0.4523, 0.9614], ["O", 0.6678, 0.8097, 0.659], ["O", 0.8351, 0.9673, 0.8522], ["O", 0.7161, 0.7064, 0.9039], ["O", 0.1757, 0.7348, 0.8136], ["O", 0.4727, 0.5003, 0.6559], ["O", 0.6722, 0.6878, 0.7019], ["O", 0.4997, 0.9644, 0.9597], ["O", 0.7605, 0.1443, 0.8882], ["B", 0.8311, 0.0755, 0.7423], ["O", 0.3815, 0.7798, 0.9037], ["O", 0.9444, 0.4237, 0.7055], ["O", 0.6748, 0.7152, 0.8101], ["O", 0.2235, 0.82, 0.6582], ["O", 0.8989, 0.2145, 0.7486], ["O", 0.4166, 0.4412, 0.8182], ["O", 0.4147, 0.8379, 0.8203], ["O", 0.1541, 0.6318, 0.6918], ["O", 0.2095, 0.8114, 0.9585], ["O", 0.4679, 0.5686, 0.9085], ["O", 0.1786, 0.3863, 0.9652], ["Ti", 0.0337, 0.3039, 0.7835], ["O", 0.2493, 0.0427, 0.8973], ["Ti", 0.8243, 0.3609, 0.7417], ["Ti", 0.4189, 0.7665, 0.7349], ["O", 0.7055, 0.0184, 0.7281], ["O", 0.54, 0.7423, 0.8602], ["O", 0.8811, 0.9872, 0.7516], ["O", 0.1771, 0.3743, 0.6577], ["O", 0.4352, 0.8958, 0.7071], ["Ti", 0.0791, 0.0383, 0.7647], ["B", 0.1748, 0.0355, 0.8733], ["B", 0.8389, 0.2231, 0.911], ["O", 0.8208, 0.521, 0.7431], ["O", 0.9947, 0.6815, 0.7767], ["O", 0.1061, 0.1131, 0.8736], ["O", 0.2892, 0.099, 0.6565], ["O", 0.8365, 0.1556, 0.9633], ["O", 0.815, 0.7192, 0.7613], ["Ti", 0.357, 0.0079, 0.6765], ["O", 0.7449, 0.8449, 0.9616], ["O", 0.8118, 0.3191, 0.922], ["Ti", 0.5642, 0.0611, 0.7288], ["O", 0.3199, 0.6643, 0.6562], ["Ti", 0.7935, 0.3038, 0.6753], ["Ti", 0.3355, 0.483, 0.6784], ["Ti", 0.3759, 0.6468, 0.881], ["O", 0.5164, 0.15, 0.8043], ["O", 0.0102, 0.916, 0.9279], ["O", 0.9218, 0.1883, 0.8123], ["O", 0.6804, 0.3436, 0.6558]]}, "definitions": "The barrier for holes is the channel's valence edge less the insulator's, and that for electrons is the insulator's conduction edge less the channel's. By our own rule, the glass's valence edge passes over one filled level for every 20 anions, which in oxides usually puts it 0.2 to 0.7 eV under the highest, and with nitrogen can put it further. Its conduction edge passes over up to as many empty levels that are spread over fewer than ten atoms.", "run_times": ["r²SCAN and HSE06 on the channel's crystal (4 atoms): 11 s on 16 vCPUs (Intel Xeon).", "melt, quench and vibrations of the glass with PET-MAD, 6 runs (112 atoms): 1,179 to 2,327 s each on 4 vCPUs (AMD EPYC, Intel Xeon).", "r²SCAN relaxation of the glass in the DFT code, 6 runs (112 atoms): 218 to 705 s each on 16 vCPUs (AMD EPYC, Intel Xeon).", "levels of the glass in the DFT code, once with HSE06 and twice with dielectric-dependent PBE0, 6 runs (112 atoms): 315 to 599 s each on 16 vCPUs (AMD EPYC).", "melt and quench of the insulator on the channel with PET-MAD, 10 runs (289 atoms): 810 to 5,289 s each on 16 vCPUs (AMD EPYC, Intel Xeon).", "r²SCAN relaxation of the stack in the DFT code, 10 runs (379 atoms): 434 to 1,905 s each on 16 vCPUs (Intel Xeon)."]}